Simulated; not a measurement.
{"series": "Responses to fields and strains: Fluorite oxides with 2 Gd on cation sites and 1 anion vacancy, in a cell of 32 formula units, as a (001) film at +2% strain", "what_changes": "the host", "about": "These values are gathered from the members' own records, and the series may have further members that aren't given here. A pair of members is compared in the methods that have both. The methods disagree on it if two put it in opposite orders, each by more than any stated margin, and it's otherwise too close to tell if one is within that margin. Signs are counted likewise. A percentage is null where the mean size is within the margin. Agreement between methods doesn't show that they're right.", "quantities": [{"quantity": "the polar phase's static permittivity normal to the film", "methods_and_checks": ["DFT, for one domain at 0 K, from structures that the learned potential PET-MAD proposed. Each functional has its own relaxations. Against measurements, the static permittivity of stress-free cells in r²SCAN+rVV10 had errors of −31 to +145% (8 values) in HfO2 and its alloys and −11 to +27% (6 values) in ZrO2 and its alloys."], "members": [{"member": "Hf0.5Zr0.5O2", "r²SCAN+rVV10": 26.8, "r²SCAN": 28.2, "PBEsol": 27.8, "LDA": 25.6}, {"member": "HfO2", "r²SCAN+rVV10": 24.4, "r²SCAN": 26.0, "PBEsol": 25.5, "LDA": 23.4}, {"member": "ZrO2", "r²SCAN+rVV10": 31.9, "r²SCAN": 33.0, "PBEsol": 32.0, "LDA": 30.1}], "agreement": {"margin": 0.3, "all methods": {"on_each_member's_sign": {"agree": 3, "disagree": 0}, "on_each_pair's_order": {"agree": 3, "disagree": 0}}, "r²SCAN against r²SCAN+rVV10": {"on_each_member's_sign": {"agree": 3, "disagree": 0}, "on_each_pair's_order": {"agree": 3, "disagree": 0}, "mean_difference": 1.37, "mean_absolute_difference_as_percent_of_the_mean_size": 4.9, "mean_absolute_difference_in_changes_between_members_as_percent_of_their_mean_size": 6.7}, "PBEsol against r²SCAN+rVV10": {"on_each_member's_sign": {"agree": 3, "disagree": 0}, "on_each_pair's_order": {"agree": 3, "disagree": 0}, "mean_difference": 0.733, "mean_absolute_difference_as_percent_of_the_mean_size": 2.6, "mean_absolute_difference_in_changes_between_members_as_percent_of_their_mean_size": 13.3}, "LDA against r²SCAN+rVV10": {"on_each_member's_sign": {"agree": 3, "disagree": 0}, "on_each_pair's_order": {"agree": 3, "disagree": 0}, "mean_difference": -1.33, "mean_absolute_difference_as_percent_of_the_mean_size": 4.8, "mean_absolute_difference_in_changes_between_members_as_percent_of_their_mean_size": 10.7}}}, {"quantity": "the polar phase's e33, in C/m²", "methods_and_checks": ["DFT, for one domain at 0 K, from structures that the learned potential PET-MAD proposed. Each functional has its own relaxations. Signs are for an axis along the polarisation, as counted from the fluorite structure. This quantity wasn't checked against measurements in HfO2 or ZrO2."], "members": [{"member": "Hf0.5Zr0.5O2", "r²SCAN+rVV10": -2.07, "r²SCAN": -2.02, "PBEsol": -1.97, "LDA": -2.07}, {"member": "HfO2", "r²SCAN+rVV10": -2.04, "r²SCAN": -2.12, "PBEsol": -1.96, "LDA": -1.98}, {"member": "ZrO2", "r²SCAN+rVV10": -1.9, "r²SCAN": -1.75, "PBEsol": -1.82, "LDA": -1.98}], "agreement": {"margin": 0.015, "all methods": {"on_each_member's_sign": {"agree": 3, "disagree": 0}, "on_each_pair's_order": {"agree": 1, "disagree": 1, "too_close_to_tell": 1}}, "r²SCAN against r²SCAN+rVV10": {"on_each_member's_sign": {"agree": 3, "disagree": 0}, "on_each_pair's_order": {"agree": 2, "disagree": 1}, "mean_difference": 0.04, "mean_absolute_difference_as_percent_of_the_mean_size": 4.7, "mean_absolute_difference_in_changes_between_members_as_percent_of_their_mean_size": 135.3}, "PBEsol against r²SCAN+rVV10": {"on_each_member's_sign": {"agree": 3, "disagree": 0}, "on_each_pair's_order": {"agree": 2, "disagree": 0, "too_close_to_tell": 1}, "mean_difference": 0.0867, "mean_absolute_difference_as_percent_of_the_mean_size": 4.3, "mean_absolute_difference_in_changes_between_members_as_percent_of_their_mean_size": 11.8}, "LDA against r²SCAN+rVV10": {"on_each_member's_sign": {"agree": 3, "disagree": 0}, "on_each_pair's_order": {"agree": 2, "disagree": 0, "too_close_to_tell": 1}, "mean_difference": -0.00667, "mean_absolute_difference_as_percent_of_the_mean_size": 2.3, "mean_absolute_difference_in_changes_between_members_as_percent_of_their_mean_size": 82.4}}}, {"quantity": "the polar phase's d33 with its plane clamped, in pm/V", "methods_and_checks": ["DFT, for one domain at 0 K, from structures that the learned potential PET-MAD proposed. Each functional has its own relaxations. Signs are for an axis along the polarisation, as counted from the fluorite structure. This quantity wasn't checked against measurements in HfO2 or ZrO2."], "members": [{"member": "Hf0.5Zr0.5O2", "r²SCAN+rVV10": -6.16, "r²SCAN": -6.03, "PBEsol": -6.06, "LDA": -6.19}, {"member": "HfO2", "r²SCAN+rVV10": -5.88, "r²SCAN": -6.26, "PBEsol": -5.88, "LDA": -5.7}, {"member": "ZrO2", "r²SCAN+rVV10": -5.55, "r²SCAN": -5.08, "PBEsol": -5.5, "LDA": -5.79}], "agreement": {"margin": 0.05, "all methods": {"on_each_member's_sign": {"agree": 3, "disagree": 0}, "on_each_pair's_order": {"agree": 1, "disagree": 2}}, "r²SCAN against r²SCAN+rVV10": {"on_each_member's_sign": {"agree": 3, "disagree": 0}, "on_each_pair's_order": {"agree": 2, "disagree": 1}, "mean_difference": 0.0733, "mean_absolute_difference_as_percent_of_the_mean_size": 5.6, "mean_absolute_difference_in_changes_between_members_as_percent_of_their_mean_size": 139.3}, "PBEsol against r²SCAN+rVV10": {"on_each_member's_sign": {"agree": 3, "disagree": 0}, "on_each_pair's_order": {"agree": 3, "disagree": 0}, "mean_difference": 0.05, "mean_absolute_difference_as_percent_of_the_mean_size": 0.9, "mean_absolute_difference_in_changes_between_members_as_percent_of_their_mean_size": 16.4}, "LDA against r²SCAN+rVV10": {"on_each_member's_sign": {"agree": 3, "disagree": 0}, "on_each_pair's_order": {"agree": 2, "disagree": 1}, "mean_difference": -0.03, "mean_absolute_difference_as_percent_of_the_mean_size": 2.6, "mean_absolute_difference_in_changes_between_members_as_percent_of_their_mean_size": 68.9}}}, {"quantity": "the tetragonal phase's static permittivity normal to the film, with its fourfold axis in the film's plane", "methods_and_checks": ["DFT, for one domain at 0 K, from structures that the learned potential PET-MAD proposed. Each functional has its own relaxations. Against measurements, the static permittivity of stress-free cells in r²SCAN+rVV10 had errors of −31 to +145% (8 values) in HfO2 and its alloys and −11 to +27% (6 values) in ZrO2 and its alloys."], "members": [{"member": "Hf0.5Zr0.5O2", "note": "In r²SCAN+rVV10 the tetragonal cell has distorted with the cell's own period, and only 0% of the Hf and Zr that could have eight bonds keep them. That can halve its permittivity.", "r²SCAN+rVV10": 19.3}, {"member": "HfO2", "note": "In every method the tetragonal cell has distorted with the cell's own period, and only 8 to 11% of the Hf and Zr that could have eight bonds keep them. That can halve its permittivity.", "r²SCAN+rVV10": 26.9, "r²SCAN": 27.5, "PBEsol": 27.9, "LDA": 27.0}, {"member": "ZrO2", "note": "In every method the tetragonal cell has distorted with the cell's own period, and only 8 to 23% of the Hf and Zr that could have eight bonds keep them. That can halve its permittivity.", "r²SCAN+rVV10": 34.1, "r²SCAN": 32.6, "PBEsol": 32.4, "LDA": 38.4}], "agreement": {"margin": 0.3, "all methods": {"on_each_member's_sign": {"agree": 2, "disagree": 0}, "on_each_pair's_order": {"agree": 1, "disagree": 0}}, "r²SCAN against r²SCAN+rVV10": {"on_each_member's_sign": {"agree": 2, "disagree": 0}, "on_each_pair's_order": {"agree": 1, "disagree": 0}, "mean_difference": -0.45, "mean_absolute_difference_as_percent_of_the_mean_size": 3.4, "mean_absolute_difference_in_changes_between_members_as_percent_of_their_mean_size": 29.2}, "PBEsol against r²SCAN+rVV10": {"on_each_member's_sign": {"agree": 2, "disagree": 0}, "on_each_pair's_order": {"agree": 1, "disagree": 0}, "mean_difference": -0.35, "mean_absolute_difference_as_percent_of_the_mean_size": 4.4, "mean_absolute_difference_in_changes_between_members_as_percent_of_their_mean_size": 37.5}, "LDA against r²SCAN+rVV10": {"on_each_member's_sign": {"agree": 2, "disagree": 0}, "on_each_pair's_order": {"agree": 1, "disagree": 0}, "mean_difference": 2.2, "mean_absolute_difference_as_percent_of_the_mean_size": 7.2, "mean_absolute_difference_in_changes_between_members_as_percent_of_their_mean_size": 58.3}}}, {"quantity": "the monoclinic phase's static permittivity normal to the film, with its long axis (when stress-free) in the film's plane and its twofold axis in the film's plane", "methods_and_checks": ["DFT, for one domain at 0 K, from structures that the learned potential PET-MAD proposed. Each functional has its own relaxations. Against measurements, the static permittivity of stress-free cells in r²SCAN+rVV10 had errors of −31 to +145% (8 values) in HfO2 and its alloys and −11 to +27% (6 values) in ZrO2 and its alloys."], "members": [{"member": "Hf0.5Zr0.5O2", "r²SCAN+rVV10": 20.4, "r²SCAN": 20.9, "PBEsol": 21.5, "LDA": 20.4}, {"member": "HfO2", "r²SCAN+rVV10": 19.3, "r²SCAN": 19.7, "PBEsol": 20.4, "LDA": 19.5}, {"member": "ZrO2", "r²SCAN+rVV10": 21.7, "r²SCAN": 22.2, "PBEsol": 22.7, "LDA": 21.4}], "agreement": {"margin": 0.2, "all methods": {"on_each_member's_sign": {"agree": 3, "disagree": 0}, "on_each_pair's_order": {"agree": 3, "disagree": 0}}, "r²SCAN against r²SCAN+rVV10": {"on_each_member's_sign": {"agree": 3, "disagree": 0}, "on_each_pair's_order": {"agree": 3, "disagree": 0}, "mean_difference": 0.467, "mean_absolute_difference_as_percent_of_the_mean_size": 2.3, "mean_absolute_difference_in_changes_between_members_as_percent_of_their_mean_size": 4.2}, "PBEsol against r²SCAN+rVV10": {"on_each_member's_sign": {"agree": 3, "disagree": 0}, "on_each_pair's_order": {"agree": 3, "disagree": 0}, "mean_difference": 1.07, "mean_absolute_difference_as_percent_of_the_mean_size": 5.2, "mean_absolute_difference_in_changes_between_members_as_percent_of_their_mean_size": 4.2}, "LDA against r²SCAN+rVV10": {"on_each_member's_sign": {"agree": 3, "disagree": 0}, "on_each_pair's_order": {"agree": 3, "disagree": 0}, "mean_difference": -0.0333, "mean_absolute_difference_as_percent_of_the_mean_size": 0.8, "mean_absolute_difference_in_changes_between_members_as_percent_of_their_mean_size": 20.8}}}]}